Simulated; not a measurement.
{"step": "Ti(CH3)2* → Ti(CH3)* + CH3*", "face": "Al₃Ti(110)", "about": "Part of a network of reactions for the thermal atomic layer deposition of Al3Ti on itself. The slab was cut from the crystal at rev-vdW-DF2's lattice (a = 3.833, c = 8.610 Å), and is 8.1 Å thick, with its lowest 57% of atoms held and Al outermost. In rev-vdW-DF2 it had the lowest surface energy of 23 endings of 9 low-index faces that aren't polar, each in its smallest cell, at chemical potentials midway between those of the film's equilibria with its two neighbouring solids. In rev-vdW-DF2's tests of this slab with Cl, CO and an adatom, a finer k-mesh than the energies' moved an energy of adsorption by up to 0.03 eV (1.9%), a wider cell (where the site was the same) by 0.007 eV (0.5%), and more held layers by 0.07 eV (4.5%), where the percentages are of those energies' mean size.", "method": "Plane-wave PAW DFT in our DFT code. rev-vdW-DF2 made the structures and vibrations, from starts that learned potentials proposed, and r²SCAN+rVV10, optB88-vdW and RPBE are single points on those structures. optB88-vdW is close kin to rev-vdW-DF2, so their agreement shows little, and RPBE has no dispersion, so it binds large fragments too weakly. A star marks what is adsorbed. Each fragment is alone in its cell on a clean face, where a film that grows is crowded and rough. Energies are electronic, with no zero-point energy unless they say so. The slab is Al66Ti18, with its lowest 48 atoms held, in a cell of 1.40 nm² by 25 Å, with a dipole correction. Its k-mesh is 2×2 shifted for structures and 3×3 shifted for energies, which are extrapolated from a Gaussian smearing of 0.2 eV. Each energy had a search for lower electronic states. rev-vdW-DF2's also tested for a magnet, and the other methods have spin only where it found one. Wavenumbers are with the slab held still, so by the reduced mass the stretch of a bond to one of its atoms is too low, by up to about half where that atom is much the lighter. Reactants and products are each at their lowest found, and apart, from runs that aren't among those timed here. Atoms count as bonded within 1.22 times the sum of their covalent radii plus 0.1 Å, and hollows of different stacking aren't told apart.", "search": "The learned potential PET-MAD began 18 scans and 40 guesses with the bonds half made, and refined the lowest, which it also tried at 24 other places. Another learned potential climbed from 32 copies of the lowest tops. DFT tried 3 of the lowest paths, and a lower one may exist. Moves between sites and conformers are taken to be faster than the step. One calculator jumped between all these structures, which is the likely cause of any warning on its trajectory's energy.", "known_errors": ["Against 15 barriers of small molecules on Ru, Rh, Ir and NiAl, derived from measurements (three are those of functionals that match molecular beams, one of them RPBE), the mean absolute error was 0.41 eV (46% of the mean size) in rev-vdW-DF2, 0.50 (55%) in r²SCAN+rVV10, 0.35 (39%) in optB88-vdW and 0.16 (18%) in RPBE. On average rev-vdW-DF2 put the 7 from the gas 0.56 eV (77%) too low, the 5 splittings on the surface 0.29 eV (31%) too low and the 3 recombinations 0.28 eV (22%) too high. In rev-vdW-DF2, 29 differences between them of over 0.2 eV (0.87 on average) were 58% off, and 86% had the right sign. So rev-vdW-DF2 missed our pass mark (0.2 eV and 25%, with differences under 50% off and 85% right in sign). RPBE met it. Trends between faces are barely tested. No measured case had a halogen, a precursor or a large ligand, or was on Mo or a silicide.", "In all 26 whole reactions that were checked against tabulated enthalpies (of metal halides, carbonyls and RuO₄), all four methods put the way from the gaseous precursor to the film too far uphill, by a mean 1.6 to 1.9 eV a molecule (47% to 57% of the mean size). Their spread doesn't show this error, and how it's shared among the steps is unknown.", "A random 162 steps were searched again on PET-MAD alone, about three times as hard and from another seed. In rev-vdW-DF2 its top was over 0.1 eV lower (about 14% of a typical barrier) in 24, and that much higher in 11. Only 10 of the lower ones were converged saddles that lead to the products, and those were at most 0.5 eV lower.", "As a test of the program alone, VASP made r²SCAN+rVV10 single points on the same structures for 1099 steps of smaller fragments without spin. Its barriers differed from our DFT code's by a mean 0.004 eV (0.6% of their mean size), and by at most 0.03."], "outcome": "The top is a saddle that was converged on DFT's forces, with a negative curvature along its mode. DFT relaxations from its two sides gave the structures before and after it. Those could stop at 0.05 eV/Å, so either may be a shelf and no true minimum.", "top_above_the_reactants_eV": {"rev-vdW-DF2": 1.04, "r²SCAN+rVV10": 0.95, "optB88-vdW": 1.04, "RPBE": 0.95, "range": "0.09 eV, 9% of their mean size (0.09 eV without RPBE)"}, "reaction_energy_eV": {"rev-vdW-DF2": 0.67, "r²SCAN+rVV10": 0.63, "optB88-vdW": 0.63, "RPBE": 0.51, "range": "0.16 eV, 26% of their mean size (0.04 eV without RPBE)", "signs": "agree"}, "rates": {"about": "By transition-state theory, at kT/h over the highest in free energy of the top and the two sides, with no tunnelling, diffusion or count of equivalent paths. Where two fragments meet, a constant is per site, and is to be multiplied by both coverages. The adsorbate's atoms vibrate harmonically on a rigid slab, with imaginary modes and those under 50 cm⁻¹ raised to that, which understates the entropy of what is loosely bound.", "°C": [200, 300, 400], "forward": {"rev-vdW-DF2_zero_point_change_to_the_top_eV": -0.02, "rev-vdW-DF2_prefactor_over_the_top_at_300_°C_per_s": "1.3e+13", "log10_rate_constant_per_s": {"rev-vdW-DF2": [2.2, 4.2, 5.5], "r²SCAN+rVV10": [3.2, 5.0, 6.2], "optB88-vdW": [2.3, 4.2, 5.6], "RPBE": [3.2, 5.0, 6.2], "range": [1.0, 0.8, 0.7], "range_without_RPBE": [1.0, 0.8, 0.7]}}, "backward": {"rev-vdW-DF2_zero_point_change_to_the_top_eV": -0.03, "rev-vdW-DF2_prefactor_over_the_top_at_300_°C_per_s": "9.3e+11", "log10_rate_constant_per_s": {"rev-vdW-DF2": [8.3, 9.0, 9.4], "r²SCAN+rVV10": [8.9, 9.4, 9.8], "optB88-vdW": [7.9, 8.6, 9.1], "RPBE": [7.6, 8.3, 8.9], "range": [1.3, 1.1, 0.9], "range_without_RPBE": [1.0, 0.8, 0.7]}}}, "in_rev-vdW-DF2": {"apart": {"Ti(CH3)2*": "Ti to 4 Al and 1 Ti; C to 1 Al (×2)", "Ti(CH3)*": "Ti to 4 Al and 1 Ti; C to 1 Al", "CH3*": "C to 1 Al"}, "along_the_path": {"before": {"eV_against_the_top_on_the_structures_mesh": -1.04, "parting_Ti1–C6_Å": 2.18, "bonded": "Ti to 4 Al and 1 Ti; C to 1 Al (×2)"}, "top": {"eV_against_the_top_on_the_structures_mesh": 0.0, "parting_Ti1–C6_Å": 3.77, "bonded": "Ti to 5 Al and 1 Ti; C to 1 Al; C to 2 Al"}, "after": {"eV_against_the_top_on_the_structures_mesh": -0.42, "parting_Ti1–C6_Å": 4.9, "bonded": "Ti to 4 Al and 1 Ti; C to 1 Al (×2)"}}, "at_the_top": {"bonds_to_the_slab_Å": {"Ti1–Ti(s)": [2.46], "Ti1–Al(s)": [2.64, 2.74, 2.86, 2.95, 3.23], "C2–Al(s)": [2.2], "C6–Al(s)": [2.17, 2.3]}, "own_bonds_Å": {"Ti1–C2": 2.2, "C2–H3": 1.12, "C2–H4": 1.1, "C2–H5": 1.12, "C6–H7": 1.11, "C6–H8": 1.11, "C6–H9": 1.1}, "bader_charge_e": -0.86, "bader_charges_e": {"Ti1": 0.68, "C2": -0.72, "H3": -0.03, "H4": 0.05, "H5": -0.01, "C6": -0.85, "H7": -0.02, "H8": 0.03, "H9": 0.0}, "work_function_eV": {"clean": 4.3, "with_it": 3.79}, "d_band_centre_of_the_bonded_atoms_when_clean_eV": 1.23, "moment_of_the_cell_μB": 1.1, "largest_move_of_a_slab_atom_Å": 0.19, "wavenumbers_cm-1": "29i 90 98 109 166 186 207 234 276 340 375 469 526 562 583 1139 1179 1355 1356 1374 1389 2779 2818 2850 2916 2986 3006", "structure_Å": "Ti1 0.00 0.00 1.08; C2 -1.05 -1.54 2.23; H3 -0.11 -1.48 2.83; H4 -1.53 -2.47 2.57; H5 -1.74 -0.72 2.53; C6 2.97 2.20 1.84; H7 3.97 2.61 2.10; H8 2.30 2.93 2.35; H9 2.90 1.22 2.34; Ti(s) 0.29 0.05 -1.37; Al(s) -2.41 0.07 -1.08; Al(s) -1.13 -2.18 0.13; Al(s) 1.66 2.24 0.10; Al(s) 1.66 -2.06 0.00; Al(s) -1.08 2.32 0.10; Al(s) 4.34 2.22 -0.01"}}, "run_times": ["a search for a fragment's poses with the learned potential PET-MAD (93 atoms): 446 s on 16 vCPUs (AMD EPYC).", "a search for a step's saddles with the learned potential PET-MAD (93 atoms): 1,948 s on 16 vCPUs (Intel Xeon).", "rev-vdW-DF2 search for a saddle and its ends in our DFT code, with the learned potential PET-MAD choosing the steps, 2 runs (93 atoms): 264 to 1,198 s each on 16 vCPUs (AMD EPYC, Intel Xeon).", "rev-vdW-DF2 relaxation of a slab in our DFT code (84 atoms): 22 s on 16 vCPUs (AMD EPYC).", "rev-vdW-DF2 single point on a slab in our DFT code, with a search for lower electronic states, 3 runs (84 to 93 atoms): 16 to 228 s each on 16 vCPUs (AMD EPYC).", "r²SCAN+rVV10 single point on a slab in our DFT code, with a search for lower electronic states, 2 runs (84 to 93 atoms): 87 to 4,220 s each on 16 vCPUs (AMD EPYC, Intel Xeon).", "optB88-vdW single point on a slab in our DFT code, with a search for lower electronic states, 2 runs (84 to 93 atoms): 23 to 734 s each on 16 vCPUs (AMD EPYC, Intel Xeon).", "RPBE single point on a slab in our DFT code, with a search for lower electronic states, 2 runs (84 to 93 atoms): 21 to 175 s each on 16 vCPUs (AMD EPYC, Intel Xeon).", "searches for saddles and their ends with a learned potential, and not DFT (93 atoms): 38 s on one shared H100.", "rev-vdW-DF2 force constants of an adsorbate by finite differences in our DFT code, 2 runs (93 atoms): 410 to 543 s each on 16 vCPUs (AMD EPYC)."]}